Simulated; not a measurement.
{"formula": "KMn(SeO4)2", "space_group": "P-1", "property": "magnetic ground state among collinear orders", "method": {"name": "r²SCAN", "program": "dft", "known_error": "On insulators without a U in our tests, it told rightly whether a magnet has a net moment or is an antiferromagnet in 124 of 135, missed measured ordered moments by 0.4 μB on average, and gave an order to 9 of 22 that really have none. Its competing phases and elements may have used one too. Put on one zero, their energies agreed within 0.13 meV per atom in nine of ten, but about one magnetic run in fifty ended in another state."}, "notes": ["The moments are spins alone, and a site's is that within a sphere whose radius is about 0.4 of its atom's shortest bond.", "A label such as O3 counts that element's sites, in the structure's order."], "caution": "Some of these results are doubtful; see the notes after them.", "values": {"magnetic_order": "antiferromagnetic", "kind_of_order_is_decided_in_this_method": true, "net_moment_μB_per_formula_unit": 0.0, "site_moments_μB": {"Mn": [3.27, -3.27], "O3": [0.04, -0.04]}, "list_of_orders": [{"order": "the ground state's order (spins opposed in all of the Mn–Mn pairs at 4.84 Å, all at 5.01 Å and none at 7.95 Å)", "energy_meV_per_magnetic_atom": -1.9}, {"order": "spins opposed in all of the Mn–Mn pairs at 4.84 Å, all at 5.01 Å and all at 7.95 Å", "energy_meV_per_magnetic_atom": -1.9}, {"order": "spins opposed in none of the Mn–Mn pairs at 4.84 Å, none at 5.01 Å and all at 7.95 Å", "energy_meV_per_magnetic_atom": 0.0}, {"order": "parallel spins", "energy_meV_per_magnetic_atom": 0}]}, "structure": {"cell": {"a": 4.838, "b": 5.012, "c": 7.95, "alpha": 83.02, "beta": 85.35, "gamma": 68.09}, "sites": [["K", "1a", 0, 0, 0], ["Mn", "1b", 0, 0, 0.5], ["Se", "2i", 0.3846, 0.3709, 0.2958], ["O", "2i", 0.2372, 0.2331, 0.4646], ["O", "2i", 0.2435, 0.7758, 0.6859], ["O", "2i", 0.2788, 0.7183, 0.311], ["O", "2i", 0.3149, 0.3054, 0.1135]], "relaxed_in": "r²SCAN", "starting_structure": "a calculated one from the Materials Project"}, "ground_state": {"method": "r²SCAN", "program": "dft", "energy_above_hull_meV_per_atom": 33}, "notes_on_the_results": {"notes": ["By their coarse meshes of k-points, the list's energies can be several meV off.", "Spins are opposed in all of the Mn–Mn pairs at 4.84 Å and in all at 5.01 Å. The spins form alternating (110) layers, 4.0 Å apart.", "This is the lowest state found from eight collinear starts. The list's distances and energies, per Mn, are from rougher runs with fewer k-points, on the structure relaxed from parallel spins. With the full k-points, and relaxed only where that promised a gain, this state lies 1.9 meV per Mn below parallel spins. Relaxing this order promised next to no gain, so its structure is the one to which the parallel start relaxed. The list leaves out further states, from +0.6 up.", "Without a U, the gap in r²SCAN of a compound with moments on an open d shell can be several times too narrow."]}}